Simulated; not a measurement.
{"formula": "KAg3HfS4", "space_group": "P-43m", "property": "orbital make-up of the electronic states", "method": {"name": "r²SCAN+rVV10, with Löwdin's projections of the states", "program": "our DFT code", "known_error": "In our tests on 61 crystals, our DFT code and VASP agreed within 0.05 eV on a centre and 1 point on a share nine times in ten, but another choice of orbitals often changes a share by 10 to 60% of itself, and typically moves a centre by 0.1 eV, or by 0.3 for an early metal's d and 0.7 for a metal's p."}, "notes": ["Our DFT code projects the states on free atoms' orbitals, made orthogonal by Löwdin's method, and our own script averages over energy, so counts and shares are approximate.", "A shell's centre is the mean energy of the middle 80% of its filled states, over all its element's atoms, and its marks are the means around their 10% and 90% points. Its count includes its share of the bonds, so a formally empty shell has one too.", "Energies are from the valence-band top, and states are counted down to −12 eV, or −17 for K 3p, Hf 5d and S 3p. A shell may have gaps between its marks, so its centre is a mean and needn't be a level. Weight in a distant band can pull a mark far out, and the centre too.", "The shares of the highest filled and the lowest empty state are means over any states that are degenerate with them. Those within 0.3 eV can differ, since a flatter band nearby can outweigh that state.", "These states are calculated without spin–orbit coupling, which would split Hf 5d.", "The remaining notes are on the crystal's structure and ground state.", "r²SCAN+rVV10 puts Cu's and Ag's filled d levels too high, so such a compound's gap is typically 0.6 to 1.1 eV too narrow, and can close."], "caution": "Some of these results are doubtful; see the notes after them.", "structure": {"cell": {"a": 6.214}, "sites": [["K", "1a", 0, 0, 0], ["Ag", "3c", 0, 0.5, 0.5], ["Hf", "1b", 0.5, 0.5, 0.5], ["S", "4e", 0.278, 0.278, 0.278]], "relaxed_in": "r²SCAN+rVV10", "starting_structure": "a calculated one, made by putting other elements into a structure from the Materials Project or the Crystallography Open Database and relaxing it with the learned potential PET-OMat"}, "values": {"filled_shells": {"K 3p": {"electrons_per_atom": 6.0, "centre_eV": -13.37, "lower_mark_eV": -13.5, "upper_mark_eV": -12.6}, "Ag 4d": {"electrons_per_atom": 9.8, "centre_eV": -3.28, "lower_mark_eV": -4.5, "upper_mark_eV": -1.5}, "Hf 5d": {"electrons_per_atom": 3.0, "centre_eV": null, "lower_mark_eV": null, "upper_mark_eV": -1.5}, "S 3p": {"electrons_per_atom": 4.8, "centre_eV": -2.71, "lower_mark_eV": -4.5, "upper_mark_eV": -0.5}}, "shares_within_0.3_eV_of_the_valence_band_top_percent": {"S 3p": 68, "Ag 4d": 29, "the rest": 3}, "shares_within_0.3_eV_of_the_conduction_band_bottom_percent": {"S 3p": 5, "Hf 5d": 2, "Ag 4d": 1, "the rest": 92}, "shares_of_the_highest_filled_state_percent": {"S 3p": 69, "Ag 4d": 29, "the rest": 2}, "shares_of_the_lowest_empty_state_percent": {"S 3p": 2, "the rest": 98}}, "ground_state": {"method": "r²SCAN+rVV10", "program": "our DFT code", "energy_above_hull_meV_per_atom": 70, "magnetic_order": "none"}, "notes_on_the_results": {"notes": ["Part of Hf 5d lies far down, among the s bands, which pull its lower mark down to −9.8 eV, and can pull its centre too, which comes out at −3.30 eV, so neither is given as a value.", "The highest energy at which K 3p holds most of the states is −13.40 eV, and the next band begins 0.25 eV above that.", "The rest of the states lies in shells that aren't named, such as most elements' outer s, or in no orbital, as between the atoms. At the conduction-band bottom it is so large that the named shells are a poor description. Most metals' empty p shells aren't projected on, so their neighbours' counts and shares take in part of that weight."]}, "run_times": {"this_property": ["Our DFT code, r²SCAN+rVV10 single point with density of states (9 atoms, 4×4×4 k-mesh, 9×9×9 k-mesh for the density of states): 14 s on 16 vCPUs (Intel Xeon)."]}}